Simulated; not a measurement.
{"formula": "Fr2PoS2", "space_group": "Cmc2_1", "property": "relaxed structure and formation energy", "method": {"name": "r²SCAN+rVV10", "program": "our DFT code", "known_error": "On compounds with a large volume per atom in our tests, it missed measured formation enthalpies by 0.06 eV per atom and volumes by 1.7% on average."}, "notes": ["A learned potential took the relaxation's first steps, and DFT finished it. No distortion of lower symmetry was looked for, except any that an order of spins or orbitals brings, so the crystal may be unstable against one.", "The values with spin–orbit coupling rest on a further run, with no atom moved. All the others leave it out. In our tests on six compounds, our DFT code and VASP differed by 0.01 eV per atom on average in the coupling's effect on the formation energy.", "The hull is built from a list of measured and predicted phases of these elements, in the same method. Most of those were relaxed by a learned potential and then loosely by DFT, which in a few left the potential's cell as it was.", "The density takes Po's mass number as 209.", "A label such as Fr1 counts that element's sites, in the structure's order.", "Our list of phases has no other structure of this formula, so none was compared.", "Nearly all the compounds of Fr and Po from which the hull is built are copies of like elements' compounds, so a missing competing phase is likelier than usual.", "Polonium and francium have no stable isotopes, so this crystal is radioactive.", "Without spin–orbit coupling, the gap in r²SCAN+rVV10 of a compound of Pb, Bi or Po can be far wider than the real one, as it is in PbTe and Bi₂Te₃.", "With spin–orbit coupling a gap in r²SCAN+rVV10 is usually too narrow, so it needn't be nearer the real one than the gap without."], "structure": {"cell": {"a": 7.719, "b": 11.84, "c": 8.074}, "sites": [["Fr", "4a", 0, 0.0691, 0], ["Fr", "4a", 0, 0.4054, 0.1837], ["Po", "4a", 0, 0.2718, 0.6353], ["S", "8b", 0.2463, 0.3269, 0.8306]], "relaxed_in": "r²SCAN+rVV10", "before_relaxation": {"source": "a guess, made by putting other elements into another crystal's structure, with its cell estimated from like compounds, by learned potentials and a fit to DFT's volumes", "space_group": "Cmc2_1", "cell": {"a": 8.017, "b": 11.761, "c": 8.296}, "sites": [["Fr", "4a", 0, 0.0698, 0], ["Fr", "4a", 0, 0.4007, 0.1841], ["Po", "4a", 0, 0.2739, 0.6394], ["S", "8b", 0.244, 0.3304, 0.8271]]}}, "values": {"formation_energy_eV_per_atom": -0.951, "energy_above_hull_meV_per_atom": 0, "band_gap_eV": 1.24, "gap_is_direct": false, "least_direct_gap_eV": 1.3, "density_g_per_cm3": 6.47, "volume_Å3_per_atom": 36.89, "magnetic_order": "none", "formation_energy_with_spin_orbit_eV_per_atom": -0.939, "band_gap_with_spin_orbit_eV": 1.08, "least_direct_gap_with_spin_orbit_eV": 1.14, "dimensions_of_bonding": 3, "is_polar": true, "nearest_neighbours_Å": {"Po–S": 2.55, "Fr–S": 3.53}, "neighbours": {"Fr1": "6 S (2 at 3.53, 2 at 3.73 and 2 at 3.85 Å) and 1 Po at 3.80 Å", "Fr2": "6 S (2 at 3.55, 2 at 3.58 and 2 at 3.88 Å) and 1 Po at 3.84 Å", "Po": "2 S at 2.55 Å (96° apart) [2 more S at 3.35 Å]", "S": "1 Po at 2.55 Å and 6 Fr at 3.53 to 3.88 Å"}, "lowest_mixture_of_other_formulas": [{"formula": "Fr2PoS3", "space_group": "P2_1/c", "share_of_atoms": 0.6, "formation_energy_eV_per_atom": -0.827, "structure_is_by_analogy": true}, {"formula": "Fr2PoS", "space_group": "Pnma", "share_of_atoms": 0.4, "formation_energy_eV_per_atom": -1.023, "structure_is_by_analogy": true}], "energy_above_that_mixture_meV_per_atom": -45}, "notes_on_the_results": {"notes": ["The formation energy is relative to bcc Fr (a calculated form, as the solid has never been made), simple cubic Po and orthorhombic S₈.", "The relaxed crystal is itself among the listed phases, one built by analogy with a form of Cs₂TeS₂.", "No moments survive from a start with parallel spins.", "The band gap is indirect, from a point near k = (0, 0.83, 0.22) to the zone-boundary point k = (0, 1, 0). At their nearest, the two edges' k-points lie 0.19 Å⁻¹ apart. The least direct gap lies at the zone-boundary point k = (0, 1, 0). Here k is in the reciprocal axes of the conventional cell."]}, "run_times": {"relaxation_and_ground_state": ["The learned potential PET-MAD, first guess at the structure, which DFT may not use (10 atoms): 18 s on 4 vCPUs (AMD EPYC).", "Our DFT code, r²SCAN+rVV10 single point, 2 runs (10 atoms): 28 s (16 k-points) and 2.1 min (36 k-points, spin-polarised) on 4 vCPUs (Intel Xeon).", "Our DFT code, r²SCAN+rVV10 relaxation, 2 runs (10 atoms): 47 s (128 k-points, 2 steps) and 2.5 min (36 k-points, 17 steps) on 16 vCPUs (Intel Xeon).", "Our DFT code, r²SCAN+rVV10 single point with band energies, 2 runs (10 atoms, 36 k-points): 20 s (bands at 39 k-points) and 41 s (bands at 53 k-points) on 16 vCPUs (Intel Xeon).", "Our DFT code, r²SCAN+rVV10 single point with band energies, 2 runs (10 atoms, 36 k-points): 50 s (bands at 10 k-points) and 67 s (bands at 19 k-points) on 4 vCPUs (Intel Xeon).", "Our DFT code, r²SCAN+rVV10+SOC single point with band energies, 2 runs (10 atoms, 16 k-points): 85 s (bands at 12 k-points) and 10 min (with a search for the band edges over many further k-points) on 16 vCPUs (Intel Xeon).", "Together these used 4.5 vCPU-hours."]}}